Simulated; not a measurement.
{"step": "cyclo[CH(CH3)CH2CH2CH2CH2]* → cyclo[C(CH3)CH2CH2CH2CH2]* + H*", "face": "ZrSi₂(021)", "about": "Part of a network of reactions for the thermal atomic layer deposition of ZrSi2 on itself. The slab was cut from the crystal at rev-vdW-DF2's lattice (a = 3.698, b = 14.789, c = 3.674 Å), and is 8.9 Å thick, with its lowest 56% of atoms held and Si outermost. In rev-vdW-DF2 it had the lowest surface energy, by only 2.8%, of 36 endings of 9 low-index faces that aren't polar, each in its smallest cell, at chemical potentials midway between those of the film's equilibria with its two neighbouring solids. In rev-vdW-DF2's tests of this slab with Cl, CO and an adatom, a finer k-mesh than the energies' moved an energy of adsorption by up to 0.02 eV (1.3%), a wider cell (where the site was the same) by 0.03 eV (2.3%), and more held layers by 0.10 eV (7.1%), where the percentages are of those energies' mean size. By rev-vdW-DF2's static energies this ending would take up more Si even at the film's Si-poor limit, so a lone fragment here binds to a face that would probably be partly covered.", "method": "Plane-wave PAW DFT in our DFT code. rev-vdW-DF2 made the structures and vibrations, from starts that learned potentials proposed, and r²SCAN+rVV10, optB88-vdW and RPBE are single points on those structures. optB88-vdW is close kin to rev-vdW-DF2, so their agreement shows little, and RPBE has no dispersion, so it binds large fragments too weakly. A star marks what is adsorbed. Each fragment is alone in its cell on a clean face, where a film that grows is crowded and rough. Energies are electronic, with no zero-point energy unless they say so. The slab is Zr18Si36, with its lowest 30 atoms held, in a cell of 0.92 nm² by 27.5 Å, with a dipole correction. Its k-mesh is 2×2 shifted for structures and 3×3 for energies, which are extrapolated from a Gaussian smearing of 0.2 eV. Each energy had a search for lower electronic states. rev-vdW-DF2's also tested for a magnet, and the other methods have spin only where it found one. Wavenumbers are with the slab held still, so by the reduced mass the stretch of a bond to one of its atoms is too low, by up to about half where that atom is much the lighter. Reactants and products are each at their lowest found, and apart, from runs that aren't among those timed here. Free molecules and solids were relaxed in rev-vdW-DF2 too, in cells and meshes of their own, and each method has one cutoff for them and the slab. Atoms count as bonded within 1.22 times the sum of their covalent radii plus 0.1 Å, and hollows of different stacking aren't told apart.", "search": "The learned potential PET-MAD began 18 scans and 40 guesses with the bonds half made, and refined the lowest, which it also tried at 24 other places. Another learned potential climbed from 32 copies of the lowest tops. DFT tried 4 of the lowest paths, and a lower one may exist. Moves between sites and conformers are taken to be faster than the step. One calculator jumped between all these structures, which is the likely cause of any warning on its trajectory's energy.", "known_errors": ["Against 15 barriers of small molecules on Ru, Rh, Ir and NiAl, derived from measurements (three are those of functionals that match molecular beams, one of them RPBE), the mean absolute error was 0.41 eV (46% of the mean size) in rev-vdW-DF2, 0.50 (55%) in r²SCAN+rVV10, 0.35 (39%) in optB88-vdW and 0.16 (18%) in RPBE. On average rev-vdW-DF2 put the 7 from the gas 0.56 eV (77%) too low, the 5 splittings on the surface 0.29 eV (31%) too low and the 3 recombinations 0.28 eV (22%) too high. In rev-vdW-DF2, 29 differences between them of over 0.2 eV (0.87 on average) were 58% off, and 86% had the right sign. So rev-vdW-DF2 missed our pass mark (0.2 eV and 25%, with differences under 50% off and 85% right in sign). RPBE met it. Trends between faces are barely tested. No measured case had a halogen, a precursor or a large ligand, or was on Mo or a silicide.", "A random 162 steps were searched again on PET-MAD alone, about three times as hard and from another seed. In rev-vdW-DF2 its top was over 0.1 eV lower (about 14% of a typical barrier) in 24, and that much higher in 11. Only 10 of the lower ones were converged saddles that lead to the products, and those were at most 0.5 eV lower.", "As a test of the program alone, VASP made r²SCAN+rVV10 single points on the same structures for 1099 steps of smaller fragments without spin. Its barriers differed from our DFT code's by a mean 0.004 eV (0.6% of their mean size), and by at most 0.03."], "outcome": "The top is a saddle that was converged on DFT's forces, with a negative curvature along its mode. DFT relaxations from its two sides gave the structures before and after it. Those could stop at 0.05 eV/Å, so either may be a shelf and no true minimum.", "top_above_the_reactants_eV": {"rev-vdW-DF2": 1.12, "r²SCAN+rVV10": 1.01, "optB88-vdW": 1.16, "RPBE": 1.32, "range": "0.31 eV, 27% of their mean size (0.15 eV without RPBE)"}, "top_above_the_free_molecule_eV": {"rev-vdW-DF2": 0.62, "r²SCAN+rVV10": 0.52, "optB88-vdW": 0.55, "RPBE": 1.59, "range": "1.07 eV, 130% of their mean size (0.10 eV without RPBE)", "signs": "agree"}, "reaction_energy_eV": {"rev-vdW-DF2": -0.45, "r²SCAN+rVV10": -0.64, "optB88-vdW": -0.37, "RPBE": 0.01, "range": "0.65 eV, 177% of their mean size (0.27 eV without RPBE)", "signs": "too near zero to tell"}, "rates": {"about": "By transition-state theory, at kT/h over the highest in free energy of the top and the two sides, with no tunnelling, diffusion or count of equivalent paths. Where two fragments meet, a constant is per site, and is to be multiplied by both coverages. The adsorbate's atoms vibrate harmonically on a rigid slab, with imaginary modes and those under 50 cm⁻¹ raised to that, which understates the entropy of what is loosely bound.", "°C": [200, 300, 400], "forward": {"rev-vdW-DF2_zero_point_change_to_the_top_eV": -0.22, "rev-vdW-DF2_prefactor_over_the_top_at_300_°C_per_s": "4.4e+12", "log10_rate_constant_per_s": {"rev-vdW-DF2": [3.0, 4.7, 6.0], "r²SCAN+rVV10": [4.1, 5.7, 6.8], "optB88-vdW": [2.6, 4.4, 5.7], "RPBE": [0.8, 3.0, 4.5], "range": [3.3, 2.7, 2.3], "range_without_RPBE": [1.5, 1.3, 1.1]}}, "backward": {"rev-vdW-DF2_zero_point_change_to_the_top_eV": -0.1, "rev-vdW-DF2_prefactor_over_the_top_at_300_°C_per_s": "4.5e+13", "log10_rate_constant_per_s": {"rev-vdW-DF2": [-2.1, 0.7, 2.7], "r²SCAN+rVV10": [-2.9, 0.1, 2.2], "optB88-vdW": [-1.6, 1.1, 3.0], "RPBE": [0.7, 3.1, 4.7], "range": [3.6, 3.0, 2.5], "range_without_RPBE": [1.3, 1.0, 0.8]}}, "from_the_gas": {"about": "Of an ideal gas that is trapped at every collision, and then either leaves or takes this step, on 15 sites a nm².", "collisions_per_site_and_s_at_10_Pa": [8800.0, 8000.0, 7400.0], "log10_chance_per_collision": {"rev-vdW-DF2": [-8.6, -7.6, -6.9], "r²SCAN+rVV10": [-7.5, -6.8, -6.2], "optB88-vdW": [-7.9, -7.0, -6.4], "RPBE": [-19.0, -16.2, -14.2], "range": [11.5, 9.4, 8.0], "range_without_RPBE": [1.1, 0.8, 0.7]}}}, "in_rev-vdW-DF2": {"apart": {"cyclo[CH(CH3)CH2CH2CH2CH2]*": "no bond to the slab", "cyclo[C(CH3)CH2CH2CH2CH2]*": "C to 1 Si", "H*": "H to 1 Si and 1 Zr"}, "along_the_path": {"before": {"eV_against_the_top_on_the_structures_mesh": -1.16, "parting_C5–H6_Å": 1.11, "bonded": "no bond to the slab"}, "top": {"eV_against_the_top_on_the_structures_mesh": 0.0, "parting_C5–H6_Å": 2.15, "bonded": "H to 1 Si"}, "after": {"eV_against_the_top_on_the_structures_mesh": -0.75, "parting_C5–H6_Å": 2.33, "bonded": "C to 1 Si; H to 1 Si and 1 Zr"}}, "at_the_top": {"bonds_to_the_slab_Å": {"H6–Si(s)": [1.57]}, "own_bonds_Å": {"C1–C5": 1.48, "C5–C7": 1.49, "C7–C10": 1.53, "C10–C13": 1.54, "C5–C16": 1.48, "C13–C16": 1.54}, "bader_charge_e": -0.45, "bader_charges_e": {"C1": 0.01, "C5": -0.03, "C7": 0.02, "C10": 0.04, "C13": 0.04, "C16": 0.0}, "work_function_eV": {"clean": 4.95, "with_it": 3.8}, "moment_of_the_cell_μB": 0.49, "largest_move_of_a_slab_atom_Å": 0.23, "wavenumbers_cm-1": "187i 34 48 52 80 102 136 162 192 238 316 342 542 560 654 684 818 827 845 887 905 932 946 969 1006 1088 1112 1154 1200 1213 1214 1230 1270 1294 1333 1344 1360 1380 1407 1416 1424 1438 1718 2638 2823 2857 2881 2892 2932 2933 2943 2982 2997 3004", "structure_Å": "C1 0.00 0.00 2.86; H2 -0.99 0.35 2.52; H3 0.78 0.60 2.35; H4 0.08 0.23 3.94; C5 0.19 -1.45 2.66; H6 0.09 -1.01 0.56; C7 1.50 -2.12 2.89; H8 2.31 -1.75 2.23; H9 1.84 -1.88 3.92; C10 1.21 -3.62 2.75; H11 1.30 -3.91 1.68; H12 1.90 -4.26 3.32; C13 -0.26 -3.76 3.19; H14 -0.75 -4.65 2.76; H15 -0.33 -3.81 4.28; C16 -0.91 -2.45 2.69; H17 -1.78 -2.10 3.28; H18 -1.33 -2.62 1.66; Si(s) 0.97 -1.56 -0.61"}}, "notes": ["In RPBE the reactant lies above the free molecule at this structure, so that method's rates here mean little.", "The top's structure and vibrations were found without spin. Its single point has spin, which lowers it by 0.03 eV in rev-vdW-DF2.", "No barrier was sought between the gas and its adsorbed state."], "run_times": ["a search for a fragment's poses with the learned potential PET-MAD (72 atoms): 458 s on 16 vCPUs (AMD EPYC).", "a search for a step's saddles with the learned potential PET-MAD (72 atoms): 709 s on 16 vCPUs (Intel Xeon).", "rev-vdW-DF2 search for a saddle and its ends in our DFT code, with the learned potential PET-MAD choosing the steps (72 atoms): 531 s on 16 vCPUs (AMD EPYC).", "rev-vdW-DF2 relaxation of a slab in our DFT code (54 atoms): 18 s on 16 vCPUs (AMD EPYC).", "rev-vdW-DF2 single point on a slab in our DFT code, with a search for lower electronic states, 3 runs (54 to 72 atoms): 10 to 330 s each on 16 vCPUs (AMD EPYC, Intel Xeon).", "r²SCAN+rVV10 single point on a slab in our DFT code, with a search for lower electronic states, 2 runs (54 to 72 atoms): 137 to 227 s each on 16 vCPUs (AMD EPYC, Intel Xeon).", "optB88-vdW single point on a slab in our DFT code, with a search for lower electronic states, 2 runs (54 to 72 atoms): 75 to 151 s each on 16 vCPUs (Intel Xeon).", "RPBE single point on a slab in our DFT code, with a search for lower electronic states, 2 runs (54 to 72 atoms): 42 to 70 s each on 16 vCPUs (AMD EPYC, Intel Xeon).", "searches for saddles and their ends with a learned potential, and not DFT (72 atoms): 21 s on one shared H100.", "rev-vdW-DF2 force constants of an adsorbate by finite differences in our DFT code, 3 runs (72 atoms): 300 to 819 s each on 16 vCPUs (AMD EPYC, Intel Xeon)."]}